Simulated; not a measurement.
{"formula": "K2NpS3", "space_group": "C2/m", "property": "Mössbauer parameters", "of": {"nucleus": "237Np"}, "method": {"name": "r²SCAN+rVV10", "program": "dft", "known_error": "In our tests its isomer shifts missed 6 measured ones by 6 mm/s on average, of a range of 92."}, "notes": ["The parameters are for atoms at rest. They are calculated with harder PAW data than usual. Velocities are for the γ ray of 59.54 keV. The coupling is eQVzz, for the ground level's tabulated quadrupole moment Q of +3886 mb (Stone, IAEA, INDC(NDS)-0833, 2021).", "The isomer shift is against NpAl₂, from the density at the nucleus by a straight line that is fitted to the measured shifts of 6 sites. So few sites, of which only one is in a metal, make the known error itself unsure. The one of Np(VI) was missed by 16 mm/s when it was left out of the fit. We haven't compared this nucleus's calculated couplings with measured ones.", "Spin–orbit coupling is left out, which can move the gradients at and beside Np. In our tests it moved some heavy elements' by next to nothing, and Bi's in Bi₂Se₃ by over half.", "The gradients are those of the magnetic state, whose order, uneven filling of the orbitals or slight distortion can give a site a gradient or an asymmetry that the structure's symmetry forbids.", "The remaining notes are on the crystal's structure and ground state.", "A partly filled 5f shell has several states in r²SCAN, and a calculation can end in one that is up to 0.1 eV per atom above the lowest, with another gap and another ranking of the magnetic orders.", "The ground state's moments on neptunium are the spins alone, without the orbital moments that spin–orbit coupling brings. The real moments on neptunium, and their order, may be quite different, or they may vanish.", "r²SCAN puts the filled 5f levels of neptunium too high and the empty ones too low, so the real gap may be much wider than r²SCAN's.", "With spin–orbit coupling a gap in r²SCAN+rVV10 is usually too narrow, so it needn't be nearer the real one than the gap without.", "r²SCAN+rVV10 can choose the wrong magnetic order, or give one to a crystal that really has none."], "values": {"sites": {"Np": {"isomer_shift_mm_per_s": -3, "quadrupole_coupling_mm_per_s": null}}}, "structure": {"cell": {"a": 7.228, "b": 12.499, "c": 7.63, "beta": 108.57}, "sites": [["K", "2a", 0, 0, 0], ["K", "2d", 0, 0.5, 0.5], ["K", "4g", 0, 0.3461, 0], ["Np", "4h", 0, 0.1678, 0.5], ["S", "4i", 0.1972, 0, 0.7051], ["S", "8j", 0.242, 0.1871, 0.2909]], "relaxed_in": "r²SCAN+rVV10", "starting_structure": "a calculated one from the Alexandria database"}, "ground_state": {"method": "r²SCAN+rVV10", "program": "dft", "energy_above_hull_meV_per_atom": 0, "magnetic_order": "antiferromagnetic"}, "notes_on_the_results": {"notes": ["At Np the calculation gives a quadrupole coupling eQVzz of +7.56 mm/s, from Vzz = +3.86 at 53° to its shortest bond (to S) and η = 0.55, with Vzz in 10²¹ V/m².", "No quadrupole coupling is given as a value, since the f shell may be partly filled, and this calculation can't be relied on for which of its orbitals are filled.", "No hyperfine field is given, since at Np it usually comes mostly from the 5f electrons' orbital moment, which needs spin–orbit coupling."]}, "run_times": {"this_property": ["r²SCAN+rVV10 single point with electric field gradients (24 atoms, 60 k-points, spin-polarised, 800 eV cutoff): 8.2 min on 16 vCPUs (Intel Xeon)."]}}